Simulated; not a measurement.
{"formula": "C11H19NO6", "space_group": "P2_1", "property": "orbital make-up of the electronic states", "method": {"name": "r²SCAN+rVV10, with Löwdin's projections of the states", "program": "our DFT code", "known_error": "In our tests on 61 crystals, our DFT code and VASP agreed within 0.05 eV on a centre and 1 point on a share nine times in ten, but another choice of orbitals often changes a share by 10 to 60% of itself, and typically moves a centre by 0.1 eV, or by 0.3 for an early metal's d and 0.7 for a metal's p."}, "notes": ["Our DFT code projects the states on free atoms' orbitals, made orthogonal by Löwdin's method, and our own script averages over energy, so counts and shares are approximate.", "A shell's centre is the mean energy of the middle 80% of its filled states, over all its element's atoms, and its marks are the means around their 10% and 90% points. Its count includes its share of the bonds, so a formally empty shell has one too.", "Energies are from the valence-band top, and states are counted down to −12 eV. A shell may have gaps between its marks, so its centre is a mean and needn't be a level. Weight in a distant band can pull a mark far out, and the centre too.", "The shares of the highest filled and the lowest empty state are means over any states that are degenerate with them. Those within 0.3 eV can differ, since a flatter band nearby can outweigh that state.", "The rest of the states lies in shells that aren't named, such as most elements' outer s, or in no orbital, as between the atoms.", "The remaining notes are on the crystal's structure and ground state.", "In a crystal of molecules, the gap in r²SCAN+rVV10 was typically 35 to 45% narrower than by G₀W₀ in our tests."], "caution": "Some of these results are doubtful; see the notes after them.", "values": {"filled_shells": {"C 2p": {"electrons_per_atom": 2.7, "centre_eV": -4.48, "lower_mark_eV": -8.3, "upper_mark_eV": -1.9}, "H 1s": {"electrons_per_atom": 0.7, "centre_eV": -4.79, "lower_mark_eV": -10.5, "upper_mark_eV": -2.0}, "O 2p": {"electrons_per_atom": 4.4, "centre_eV": -3.25, "lower_mark_eV": -7.2, "upper_mark_eV": -0.5}, "N 2p": {"electrons_per_atom": 3.9, "centre_eV": -4.61, "lower_mark_eV": -9.5, "upper_mark_eV": -0.1}}, "shares_within_0.3_eV_of_the_valence_band_top_percent": {"O 2p": 51, "N 2p": 34, "C 2p": 10, "H 1s": 3, "the rest": 2}, "shares_within_0.3_eV_of_the_conduction_band_bottom_percent": {"C 2p": 52, "O 2p": 34, "H 1s": 9, "the rest": 6}, "shares_of_the_highest_filled_state_percent": {"N 2p": 55, "O 2p": 28, "C 2p": 12, "H 1s": 3, "the rest": 2}, "shares_of_the_lowest_empty_state_percent": {"C 2p": 51, "O 2p": 34, "H 1s": 9, "the rest": 6}}, "structure": {"cell": {"a": 9.081, "b": 5.72, "c": 11.994, "beta": 100.28}, "sites": [["C", "2a", 0.0231, -0.0029, 0.3273], ["C", "2a", 0.0337, 0.2945, 0.1723], ["C", "2a", 0.0517, 0.5933, 0.7868], ["C", "2a", 0.077, 0.3992, 0.8745], ["C", "2a", 0.2094, 0.5418, 0.4705], ["C", "2a", 0.236, 0.8379, 0.7133], ["C", "2a", 0.3481, 1, 0.023], ["C", "2a", 0.412, 0.4399, 0.3827], ["C", "2a", 0.4329, 0.7762, 0.1875], ["C", "2a", 0.4434, 0.0293, 0.6484], ["C", "2a", 0.4576, 0.2713, 0.7028], ["H", "2a", 0.0304, 0.8268, 0.1138], ["H", "2a", 0.0367, 0.1296, 0.3934], ["H", "2a", 0.0227, 0.8538, 0.9108], ["H", "2a", 0.0451, 0.4416, 0.2305], ["H", "2a", 0.041, 0.35, 0.6486], ["H", "2a", 0.1347, 0.9347, 0.3199], ["H", "2a", 0.1461, 0.2365, 0.1653], ["H", "2a", 0.1247, 0.4894, 0.3992], ["H", "2a", 0.137, 0.4651, 0.9555], ["H", "2a", 0.1416, 0.2581, 0.8451], ["H", "2a", 0.1733, 0.6972, 0.5099], ["H", "2a", 0.231, 0.3979, 0.5307], ["H", "2a", 0.2323, 0.9984, 0.0359], ["H", "2a", 0.3483, 0.3281, 0.7188], ["H", "2a", 0.3749, 0.1689, 0.9902], ["H", "2a", 0.3648, 0.8586, 0.9656], ["H", "2a", 0.365, 0.0448, 0.5678], ["H", "2a", 0.4564, 0.748, 0.7662], ["H", "2a", 0.4944, 0.4017, 0.6469], ["O", "2a", 0.1433, 0.9615, 0.6542], ["O", "2a", 0.2074, 0.6651, 0.7821], ["O", "2a", 0.342, 0.6261, 0.1536], ["O", "2a", 0.3455, 0.6084, 0.4323], ["O", "2a", 0.3664, 0.2413, 0.3694], ["O", "2a", 0.4482, 0.974, 0.1298], ["N", "2a", 0.3853, 0.8582, 0.7172]], "relaxed_in": "r²SCAN+rVV10", "starting_structure": "a measured one from the Crystallography Open Database"}, "ground_state": {"method": "r²SCAN+rVV10", "program": "our DFT code", "energy_above_hull_meV_per_atom": 153, "magnetic_order": "none"}, "notes_on_the_results": {"notes": ["What a shell has below the lowest energy that is counted, as in the 2s bands of N, O and F, is left out, so its count can be short. That limit may run through a band here, so the marks and centres of H 1s may depend on it.", "The remaining notes are on the crystal's structure and ground state.", "Its volume ends 5% smaller than in the measured structure from which it began. The calculation leaves out thermal and zero-point expansion."]}, "run_times": {"this_property": ["Our DFT code, r²SCAN+rVV10 single point with density of states (74 atoms, 45 k-points, 350-point k-mesh for the density of states): 2.3 min on 16 vCPUs (AMD EPYC)."]}}